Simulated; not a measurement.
{"material": "amorphous SiO₂/largely crystalline HfO₂ with an oxide layer of 75% Pm and 25% Lu", "family": "dipole layers between amorphous silica and largely crystalline hafnia", "design": {"dopant": "Pm", "codopant": "Lu", "share": 25}, "added_cations_1e14_per_cm2": {"Lu": 1.81, "Pm": 5.44}, "method": "Learned potentials made this structure. NEP89 quenched the two films, and PET-MAD relaxed them, and then, with every mass set to 25 u, melted the middle of the stack at 5000 K, held it at 3200 K for 4.5 ps, cooled it to 1400 K in 9 ps and then to 100 K, and relaxed it. r²SCAN in our DFT code at 500 eV (PAW, Γ point, dipole correction) then relaxed it for up to 12 steps, towards 0.12 eV/Å. Atoms tagged 0 stayed where the potentials put them, and those tagged 2 moved as one body. The undoped stacks' and crystalline oxides' values were calculated beforehand in our DFT code, with the same PAW files. A threshold shift is the vacuum step of a blank, which is the same stack with a layer of HfO₂, less this stack's. The learned potential is poor for open 4f shells, so it melted La in place of Pm, and only the DFT relaxation tells the two apart. There Pm is trivalent, with its 4f electrons held in the core, so their levels are left out of the gap.", "check_against_measurements": "This method missed its check: for six elements, differences between mean shifts were 0.32 V off, where 0.25 was allowed and predicting no change gives 0.44. That supports a large change's direction, and not its size. The other quantities are unchecked. No measured shift was compared for Lu. No measured shift was compared for Pm.", "limits": "There is no silicon channel, gate metal or fixed charge, and the layer was put at the interface by hand. The potentials have no explicit long-range electrostatics. PET-MAD's energies favour large dipoles more than r²SCAN's do, so it probably exaggerates differences between layers. The slab's free faces can set its gap. The melt's height is fixed by an assumed volume for each oxide, which the added thickness mostly repeats.", "note": "This is one small glass. Its step scatters from glass to glass by 0.6 to 1.2 V, depending on the layer, so only the mean of many is a prediction. A state's shares are as our DFT code divides it among the atoms, and another division would give other shares.", "caution": "Some of these results are doubtful; see the notes after them.", "zero_of_the_shifts": "The blank only adds HfO₂ to HfO₂, which should shift nothing, yet its vacuum step lies 0.26 ± 0.05 V from that of the stack with no layer, for an unknown cause. So the zero of these shifts is unsure by about that much, and those from the blank were mostly more negative than the measured ones.", "threshold_shift_of_all_cells_V": {"mean": -0.465, "standard_error": 0.071, "cells": 128, "mean_from_the_stack_with_no_layer": -0.201}, "r2SCAN": {"vacuum_step_hafnia_less_silica_eV": -2.24, "slab_gap_eV": 3.722, "highest_filled_state_shares": {"Si": 0.01, "O": 0.9, "Hf": 0.03, "Lu": 0.06, "Pm": 0.01}, "lowest_empty_state_shares": {"Si": 0.0, "O": 0.38, "Hf": 0.62, "Lu": 0.0, "Pm": 0.0}, "threshold_shift_V": -0.162, "largest_force_left_eV_per_angstrom": 0.273, "dopants": {"Lu": {"effective_coordination_number": 5.94, "oxygen_bond_angstrom": 2.219, "share_of_its_oxygens_on_Si": 0.45, "share_of_its_oxygens_on_Hf": 0.55}, "Pm": {"effective_coordination_number": 5.03, "oxygen_bond_angstrom": 2.357, "share_of_its_oxygens_on_Si": 0.62, "share_of_its_oxygens_on_Hf": 0.33}}, "Si_O_Si_bridges": 41, "oxygens_on_one_Si": 14, "O_O_bonds": 0}, "structure_from_the_learned_potentials": {"cell_angstrom": [10.5, 10.5, 29.0], "elements": "Si O O O O O Si Si Si O O Si O O O O Si O Si O O Si Si O O O Si O O Si O O Si Si O Si O Si O O Si Si Si O O O O O Si O O O O O O O O O Si O O O Si O Si O Si O O O Si O Hf Hf Hf O O O O O O O O O O O O Hf Hf Hf O O Hf Hf Hf O Hf Hf O Hf Hf O O O O O Hf O O O Hf Hf O Hf O O O Hf O Hf O O O O O O O O Hf O O O O O O Hf Hf Hf O Hf O O O O Lu O O O Pm Pm O O O Lu O O O Pm Pm Pm O O O Pm", "tags": "11100010111010010101100000010100011110001100100101010010101101101001010122221122211221111112112221212121112211112111221221111222221221212221112211111111111111111111", "positions_angstrom": [[0.221, 4.414, 10.292], [9.295, 4.991, 9.65], [4.705, 0.879, 10.081], [1.648, 9.165, 5.499], [3.771, 7.743, 5.121], [7.476, 1.032, 5.762], [2.814, 3.095, 13.976], [8.667, 5.42, 8.175], [6.544, 5.524, 15.269], [0.021, 0.586, 12.447], [10.489, 2.979, 11.025], [5.131, 8.196, 5.908], [9.664, 8.72, 11.706], [7.151, 5.95, 8.055], [3.136, 3.356, 7.064], [5.485, 3.511, 11.146], [9.757, 3.975, 6.153], [8.378, 2.512, 12.514], [4.71, 3.02, 7.036], [3.102, 0.744, 16.351], [1.503, 4.293, 9.26], [0.182, 9.459, 6.115], [2.316, 7.725, 5.817], [6.136, 0.165, 7.784], [9.752, 8.157, 5.777], [8.655, 4.036, 7.341], [6.038, 0.501, 6.224], [1.776, 9.186, 11.345], [9.465, 2.635, 5.347], [1.767, 5.592, 12.593], [4.958, 1.707, 6.098], [1.26, 6.576, 5.398], [10.224, 6.617, 5.962], [3.081, 8.183, 11.278], [4.345, 3.167, 14.626], [5.517, 2.36, 10.083], [9.662, 0.996, 16.29], [5.891, 5.716, 7.066], [1.317, 1.88, 8.366], [0.708, 3.971, 6.87], [6.105, 0.254, 9.412], [9.933, 2.196, 12.377], [0.189, 0.71, 8.524], [9.818, 6.382, 7.534], [9.13, 8.296, 14.272], [0.458, 9.828, 7.691], [9.933, 0.17, 5.399], [6.983, 1.576, 9.857], [9.016, 1.282, 6.115], [2.617, 4.219, 12.802], [6.062, 6.858, 5.892], [10.467, 0.165, 10.003], [9.345, 1.273, 7.736], [4.539, 5.926, 7.958], [3.49, 7.712, 9.779], [2.402, 7.455, 7.427], [7.104, 8.745, 12.795], [9.585, 5.311, 5.224], [0.258, 9.861, 11.372], [6.746, 7.026, 16.002], [4.741, 8.423, 7.479], [4.422, 8.761, 12.046], [8.6, 7.972, 12.731], [5.104, 2.772, 8.58], [5.908, 9.579, 11.991], [5.697, 9.625, 5.402], [1.774, 3.389, 7.935], [0.711, 5.494, 11.382], [5.662, 4.224, 6.466], [0.121, 2.68, 13.756], [3.788, 7.325, 8.234], [6.399, 9.49, 10.399], [4.509, 4.692, 23.439], [8.009, 9.944, 23.458], [6.258, 2.027, 22.343], [8.009, 0.912, 22.065], [2.772, 7.562, 20.179], [8.167, 2.518, 18.045], [6.26, 8.65, 23.827], [4.51, 3.439, 21.854], [8.012, 8.694, 21.872], [4.904, 0.093, 18.774], [6.296, 1.07, 16.132], [6.256, 5.839, 23.872], [6.255, 0.593, 23.879], [2.691, 4.851, 20.263], [7.682, 10.48, 18.528], [2.82, 6.235, 18.525], [4.415, 8.897, 19.747], [6.192, 6.503, 17.956], [6.272, 7.894, 20.122], [4.509, 0.911, 22.057], [9.499, 6.266, 18.529], [1.164, 3.57, 19.685], [4.508, 9.946, 23.454], [1.008, 0.913, 22.058], [1.008, 4.693, 23.445], [8.18, 3.552, 19.75], [4.511, 8.691, 21.871], [6.269, 1.424, 18.024], [8.007, 4.692, 23.443], [1.991, 4.447, 18.0], [2.758, 0.596, 23.875], [9.744, 2.229, 20.173], [6.266, 2.635, 20.042], [9.687, 7.543, 20.22], [2.76, 7.282, 22.352], [9.755, 3.4, 23.818], [9.967, 4.713, 19.689], [1.956, 8.831, 14.785], [4.318, 3.631, 19.817], [0.992, 8.855, 19.633], [9.762, 8.652, 23.828], [8.099, 8.907, 19.761], [9.821, 10.026, 19.859], [5.75, 0.419, 12.831], [8.009, 6.167, 22.059], [9.758, 2.03, 22.347], [0.923, 7.251, 18.285], [9.76, 7.283, 22.353], [2.76, 5.84, 23.872], [0.959, 10.08, 17.931], [1.004, 2.1, 18.229], [8.086, 7.753, 18.097], [2.796, 2.228, 20.153], [2.76, 3.4, 23.81], [1.004, 3.44, 21.861], [9.76, 0.595, 23.879], [2.759, 2.029, 22.341], [8.008, 3.44, 21.857], [3.099, 6.222, 16.454], [9.758, 5.84, 23.873], [1.01, 6.165, 22.058], [9.803, 5.564, 16.745], [1.009, 8.69, 21.871], [9.796, 0.934, 18.302], [1.008, 9.947, 23.453], [6.259, 7.282, 22.351], [6.257, 3.398, 23.812], [2.754, 0.916, 18.266], [4.73, 5.306, 18.828], [4.508, 7.737, 18.13], [4.51, 6.165, 22.054], [2.759, 8.652, 23.825], [4.675, 0.922, 14.606], [5.598, 5.773, 13.992], [2.667, 10.013, 19.788], [4.362, 2.572, 18.037], [1.178, 0.502, 14.959], [9.722, 3.47, 15.663], [7.595, 5.329, 18.928], [7.805, 4.621, 14.824], [1.931, 3.384, 15.337], [3.655, 4.08, 16.48], [2.764, 1.523, 13.558], [5.179, 9.294, 15.054], [5.814, 4.896, 16.609], [7.309, 9.392, 15.474], [3.938, 7.522, 14.581], [7.161, 4.468, 12.39], [1.095, 5.984, 13.982], [8.348, 6.454, 12.364], [2.791, 6.853, 12.209], [0.466, 7.338, 15.571]]}, "structure_after_r2SCAN": {"cell_angstrom": [10.5, 10.5, 29.0], "elements": "Si O O O O O Si Si Si O O Si O O O O Si O Si O O Si Si O O O Si O O Si O O Si Si O Si O Si O O Si Si Si O O O O O Si O O O O O O O O O Si O O O Si O Si O Si O O O Si O Hf Hf Hf O O O O O O O O O O O O Hf Hf Hf O O Hf Hf Hf O Hf Hf O Hf Hf O O O O O Hf O O O Hf Hf O Hf O O O Hf O Hf O O O O O O O O Hf O O O O O O Hf Hf Hf O Hf O O O O Lu O O O Pm Pm O O O Lu O O O Pm Pm Pm O O O Pm", "tags": "11100010111010010101100000010100011110001100100101010010101101101001010122221122211221111112112221212121112211112111221221111222221221212221112211111111111111111111", "positions_angstrom": [[0.26, 4.486, 10.235], [9.32, 5.018, 9.633], [4.905, 0.925, 10.172], [1.648, 9.165, 5.499], [3.771, 7.743, 5.121], [7.476, 1.032, 5.762], [3.149, 3.307, 13.688], [8.667, 5.42, 8.175], [6.864, 6.038, 15.147], [0.031, 0.648, 12.451], [10.518, 3.032, 10.932], [5.131, 8.196, 5.908], [9.811, 8.713, 11.573], [7.151, 5.95, 8.055], [3.136, 3.356, 7.064], [5.774, 3.577, 11.094], [9.757, 3.975, 6.153], [8.77, 2.879, 12.905], [4.71, 3.02, 7.036], [3.545, 1.124, 16.073], [1.547, 4.331, 9.226], [0.182, 9.459, 6.115], [2.316, 7.725, 5.817], [6.136, 0.165, 7.784], [9.752, 8.157, 5.777], [8.655, 4.036, 7.341], [6.038, 0.501, 6.224], [1.896, 9.364, 11.297], [9.465, 2.635, 5.347], [1.839, 5.703, 12.485], [4.958, 1.707, 6.098], [1.26, 6.576, 5.398], [10.224, 6.617, 5.962], [3.159, 8.319, 11.255], [4.752, 3.464, 14.196], [5.691, 2.418, 10.043], [10.145, 1.667, 15.948], [5.891, 5.716, 7.066], [1.317, 1.88, 8.366], [0.708, 3.971, 6.87], [6.238, 0.298, 9.384], [10.193, 2.33, 12.375], [0.189, 0.71, 8.524], [9.818, 6.382, 7.534], [9.356, 8.326, 14.084], [0.458, 9.828, 7.691], [9.933, 0.17, 5.399], [7.138, 1.629, 9.736], [9.016, 1.282, 6.115], [2.852, 4.444, 12.548], [6.062, 6.858, 5.892], [10.486, 0.226, 10.012], [9.345, 1.273, 7.736], [4.539, 5.926, 7.958], [3.525, 7.732, 9.791], [2.402, 7.455, 7.427], [7.268, 8.691, 12.671], [9.585, 5.311, 5.224], [0.339, 9.939, 11.358], [7.139, 7.553, 15.757], [4.741, 8.423, 7.479], [4.562, 8.889, 11.971], [8.779, 7.922, 12.585], [5.104, 2.772, 8.58], [6.116, 9.596, 11.872], [5.697, 9.625, 5.402], [1.774, 3.389, 7.935], [0.806, 5.611, 11.256], [5.662, 4.224, 6.466], [0.724, 2.801, 13.499], [3.788, 7.325, 8.234], [6.577, 9.493, 10.294], [4.915, 5.318, 23.058], [8.415, 10.57, 23.076], [6.665, 2.654, 21.961], [8.415, 1.538, 21.683], [3.164, 8.173, 19.804], [8.55, 3.108, 17.661], [6.667, 9.276, 23.445], [4.916, 4.065, 21.473], [8.419, 9.32, 21.49], [5.348, 0.666, 18.454], [6.759, 1.398, 15.771], [6.663, 6.465, 23.49], [6.662, 1.219, 23.497], [3.028, 5.514, 19.993], [8.133, 11.101, 18.243], [3.29, 6.793, 18.202], [4.811, 9.486, 19.363], [6.626, 7.159, 17.771], [6.688, 8.485, 19.696], [4.915, 1.538, 21.676], [9.929, 6.81, 18.187], [1.59, 4.16, 19.366], [4.915, 10.572, 23.073], [1.415, 1.539, 21.676], [1.415, 5.319, 23.063], [8.564, 4.133, 19.366], [4.918, 9.318, 21.489], [6.716, 1.962, 17.62], [8.414, 5.318, 23.061], [2.93, 4.763, 17.819], [3.165, 1.222, 23.494], [10.133, 2.82, 19.807], [6.661, 3.242, 19.681], [10.135, 8.137, 19.851], [3.167, 7.908, 21.97], [10.162, 4.026, 23.436], [10.407, 5.289, 19.354], [2.178, 9.143, 14.562], [4.686, 4.243, 19.387], [1.406, 9.423, 19.212], [10.168, 9.278, 23.446], [8.556, 9.51, 19.386], [10.275, 10.616, 19.494], [6.209, 0.443, 12.729], [8.416, 6.793, 21.678], [10.164, 2.656, 21.965], [1.351, 7.768, 17.883], [10.167, 7.909, 21.971], [3.167, 6.467, 23.491], [1.352, 10.666, 17.531], [1.431, 2.691, 17.916], [8.56, 8.349, 17.735], [3.215, 2.812, 19.82], [3.166, 4.026, 23.428], [1.411, 4.066, 21.479], [10.166, 1.221, 23.498], [3.165, 2.655, 21.959], [8.415, 4.066, 21.476], [3.334, 6.646, 16.096], [10.165, 6.466, 23.491], [1.417, 6.791, 21.677], [10.292, 5.888, 16.514], [1.416, 9.317, 21.489], [10.211, 1.552, 17.955], [1.415, 10.573, 23.072], [6.666, 7.909, 21.969], [6.664, 4.024, 23.43], [3.186, 1.517, 17.943], [5.233, 6.044, 18.791], [4.837, 8.298, 17.742], [4.917, 6.791, 21.672], [3.165, 9.279, 23.443], [5.027, 1.223, 14.392], [5.798, 6.134, 13.932], [3.064, 10.605, 19.402], [4.868, 3.093, 17.626], [1.582, 0.859, 14.857], [10.115, 3.958, 15.119], [8.043, 5.942, 18.636], [8.058, 5.048, 14.726], [2.389, 3.656, 15.106], [4.124, 4.558, 16.028], [3.14, 1.717, 13.335], [5.42, 9.622, 14.903], [6.14, 5.488, 16.511], [7.568, 9.758, 14.915], [4.174, 7.951, 14.407], [7.204, 4.58, 12.526], [0.991, 5.864, 13.842], [8.478, 6.423, 12.194], [2.791, 7.074, 12.283], [0.771, 7.555, 15.225]]}, "notes_on_the_results": {"known_limit": "Where our DFT code holds a lanthanide's 4f shell in the core, it uses pslibrary's PAW files with an added f projector. That projector was set by agreement with VASP, so a repeat in VASP isn't wholly independent. "}, "run_times": ["melt and quench of 2 cells with the learned potential PET-MAD, 64 runs (164 atoms): 3,929 to 6,379 s each on 4 vCPUs (AMD EPYC).", "r²SCAN relaxation in our DFT code, 128 runs (164 atoms): 197 to 1,053 s each on 16 vCPUs (AMD EPYC, Intel Xeon).", "HSE06 single point in our DFT code, 4 runs (164 atoms): 778 to 956 s each on 16 vCPUs (AMD EPYC, Intel Xeon)."]}